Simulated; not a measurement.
{"title": "Selective deposition: the packing of a layer of butanal on bare Ru(0001)", "series": [{"series": "Selective deposition: a layer of butanal on each surface", "what_changes": "the surface"}, {"series": "Selective deposition: a layer of each inhibitor on bare Ru(0001)", "what_changes": "the inhibitor"}], "layer": "a layer of C₄H₇O from butanal, held by C–Ru and O–Ru bonds", "equation": "butanal → C₄H₇O* + ½ H₂", "notation": "A star marks what is bound to the surface.", "method": {"slab": "The slab was cut from the bulk crystal, with 4 atomic layers. The lowest 2 are held at the bulk's places. Its pattern was then repeated in a wider cell. For this record DFT relaxed all but the 50 held atoms of the slab's 100 (Ru₁₀₀), in a periodic cell of 13.49 by 13.49 Å at 120° (1.57 nm²) that is 25 Å high.", "dft": "Plane-wave PAW DFT, with a cutoff of 540 eV (around which the plane waves fade out), a 2×2 mesh of k-points shifted from Γ by 0.5 and 0.5 of a step, Gaussian smearing of 0.2 eV and a dipole correction. Each gas is one molecule in a box, at the same cutoff. Structures were converged on r²SCAN+rVV10's own forces, nearly always to 0.04 eV/Å, and to 0.1 unless a doubt says otherwise, by our optimiser, in which a learned potential only chooses the next point. Each energy is then a single point with a search for lower electronic states, magnetic ones included. The values in optB88-vdW, rev-vdW-DF2 and RPBE are such single points on r²SCAN+rVV10's structures, and not those methods' own minima or saddles. RPBE has no dispersion term, so can put a state that dispersion binds, as it does a large adsorbed molecule, far too high.", "form": "Its form is the product of a first reaction on the clean face: scission of one of its C–H bonds. Our rule on r²SCAN+rVV10's rates picked it as the likeliest to last, of the forms that were calculated. The hydrogen that it leaves on the face is taken to go as H₂, with no barrier calculated. The fragment may well go on to lose more, which this layer leaves out.", "search": "Molecules were added one at a time, from 693 starts in all, which the potential PET-MAD (PET-MAD-S 1.6, learned from r²SCAN without spin), with D3(BJ) added, relaxed and ranked. The molecules could change their sites, and evenly spaced starts were tried too. The best were also annealed from 450 K with a second learned potential. At each listed coverage DFT took a few steps from the best few of each search, and relaxed the lowest. A lower packing may exist.", "lower_forms": "In r²SCAN+rVV10, the search for a precursor's reactions on this layer found the cell with 6 molecules 0.13 eV lower. DFT relaxed each such form, in which molecules or protons have moved. The energies below are the lowest forms', but the structures, their other properties and the run times are the first search's. RPBE wasn't run on all those forms, so some energies lack it."}, "known_errors": ["This method's transition states missed our check against measurements: r²SCAN+rVV10 put 18 of 19, mostly of small molecules on silicon and metals, lower against the gas than experiments do, and was off by 0.38 eV on average (76% of their mean size, or 3.7 decades in a rate at 250 °C), and rev-vdW-DF2 by 0.30 eV (59%). A second check judged r²SCAN+rVV10's mean errors by pass marks that we fixed beforehand. Its measurements are mostly of small molecules, and its desorptions mostly of weakly bound ones, near 200 K. The 55 free-energy barriers to desorption from metals were 22% off, mostly too high, which passes, but is no better than guessing one value for all (rev-vdW-DF2 was 30% off, mostly too low, and misses). Without Au and Ag r²SCAN+rVV10's error is 32%, which would miss. The 31 on bare oxides and graphite were 18% off, which passes (rev-vdW-DF2 was 29% off, and misses). The 20 prefactors of desorption were 1.5 decades off, mostly too high, which only just passes, but is no better than guessing one value for all. The 16 free-energy barriers to a first reaction on metals were 26% off, mostly too low, which misses (rev-vdW-DF2 was 26% off, mostly too low, and misses). The 14 free-energy barriers to a layer's decomposition on metals were 51% off, mostly too high, which misses, and is no better than guessing one value for all (rev-vdW-DF2 was 50% off, and misses). The worst was four times too high, in a perfect layer that left its fragments no free site, and 3 more layers gave no value. The 10 chances that a precursor reacts at a collision were 4.2 decades off, too high in 8, which misses, and is no better than guessing one value for all (rev-vdW-DF2 was 4.0 decades off, too high in 8, and misses). About half of those references are our estimates from the dose that saturates a face, whereas the calculation is for its best site. The 12 chances that H₂ or CH₄ reacts at a collision with a metal were 1.6 decades off, too high in 12, which passes (rev-vdW-DF2 was 1.0 decades off, too high in 10, and passes). The 43 full layers' densities were 27% off, which misses. On metals the outcome was right for 42 of 43 molecules that react on heating, and 18 of 27 that leave whole, which misses. Another 5 of its slowest cases hadn't ended. No rate was checked for a precursor of Mo, Ru or Hf, on a native oxide, or for any precursor on a layer.", "Of 30 random early layers that were searched again, twice as hard and from another seed, 28 (nine on conductors) were compared in r²SCAN+rVV10, as the other two had since been given another form. The full layer's count changed in 10 (36%), by one molecule in seven and by two in three, so its density is rough. At the same coverage the mean energy of adding moved by 0.05 eV on average (4% of its mean size), either way. The first molecule's moved by over 0.1 eV in five, and by 0.69 eV (32%) at most.", "Every molecule takes one form, that of the first on the clean face, and counts only if it lies about as close to the face as that. Later reactions, such as further bonds to the face or cross-links, are left out, as are the barriers to adding each molecule. The cell holds a whole number of molecules, so the density comes in steps of 0.63 per nm². A real layer has disorder and gaps that so small a cell can't show.", "Energies are electronic ones, extrapolated to no smearing, with no zero-point, thermal or entropy terms and no spin–orbit coupling. They hold for this slab and coverage, and the slab's size wasn't varied for this case.", "These are calculated steps on ideal slabs, and no forecast of whether or where a film grows, even where the methods agree. A rule that we built on such steps called 22 of 50 published cases of selective deposition rightly (44%), where always saying “no selectivity” gets 25."], "coverages": {"about": "An energy of adding is the equation's, for each molecule that was added since the row before, and is negative where that is favourable. Heights are those of each molecule's top atom above the clean face's four highest heavy atoms. The hidden share and the widest opening (a circle's diameter) are of the molecules' van der Waals spheres, seen from straight above. The spacing is the mean distance to the nearest molecule's foot. Charges are Bader's, for each molecule's largest fragment. All but the energies are r²SCAN+rVV10's.", "in_order": [{"molecules": 0, "per_nm2": 0.0, "dipole_e_Å": 0.04, "work_function_eV": 5.14}, {"molecules": 1, "per_nm2": 0.6, "energy_of_adding_eV": {"r²SCAN+rVV10": -1.62, "rev-vdW-DF2": -1.35, "optB88-vdW": -1.27, "RPBE": 0.09}, "bonds_to_the_face": {"C–Ru": {"for_each_molecule": 3.0, "mean_Å": 2.28}, "O–Ru": {"for_each_molecule": 2.0, "mean_Å": 2.2}}, "heights_Å": [4.6], "spacing_Å": 13.5, "hidden_share": 0.18, "widest_opening_Å": 9.6, "charge_e": -0.63, "dipole_e_Å": 0.48, "work_function_eV": 4.63}, {"molecules": 2, "per_nm2": 1.3, "bonds_to_the_face": {"C–Ru": {"for_each_molecule": 4.0, "mean_Å": 2.37}, "O–Ru": {"for_each_molecule": 1.0, "mean_Å": 2.04}}, "heights_Å": [3.9, 3.9], "spacing_Å": 7.0, "hidden_share": 0.39, "widest_opening_Å": 7.3, "charge_e": -0.59, "dipole_e_Å": 0.71, "work_function_eV": 4.35}, {"molecules": 3, "per_nm2": 1.9, "bonds_to_the_face": {"C–Ru": {"for_each_molecule": 4.0, "mean_Å": 2.4}, "O–Ru": {"for_each_molecule": 1.0, "mean_Å": 2.06}}, "heights_Å": [4.8, 4.8, 4.8], "spacing_Å": 4.7, "hidden_share": 0.51, "widest_opening_Å": 4.5, "charge_e": -0.56, "dipole_e_Å": 0.82, "work_function_eV": 4.2}, {"molecules": 4, "per_nm2": 2.5, "bonds_to_the_face": {"C–Ru": {"for_each_molecule": 4.0, "mean_Å": 2.37}, "O–Ru": {"for_each_molecule": 1.0, "mean_Å": 2.05}}, "heights_Å": [3.9, 3.9, 3.9, 4.8], "spacing_Å": 4.7, "hidden_share": 0.74, "widest_opening_Å": 3.3, "charge_e": -0.6, "dipole_e_Å": 1.07, "work_function_eV": 3.89}, {"molecules": 5, "per_nm2": 3.2, "bonds_to_the_face": {"C–Ru": {"for_each_molecule": 3.0, "mean_Å": 2.32}, "O–Ru": {"for_each_molecule": 1.6, "mean_Å": 2.2}}, "heights_Å": [4.4, 4.6, 4.7, 4.9, 5.0], "spacing_Å": 4.7, "hidden_share": 0.84, "widest_opening_Å": 2.8, "charge_e": -0.64, "dipole_e_Å": 1.22, "work_function_eV": 3.7}, {"molecules": 6, "per_nm2": 3.8, "is": "the full layer", "bonds_to_the_face": {"C–Ru": {"for_each_molecule": 3.0, "mean_Å": 2.32}, "O–Ru": {"for_each_molecule": 1.5, "mean_Å": 2.18}}, "heights_Å": [4.4, 4.6, 4.7, 5.0, 5.0, 5.2], "spacing_Å": 4.2, "hidden_share": 0.96, "widest_opening_Å": 0.7, "charge_e": -0.63, "dipole_e_Å": 1.19, "work_function_eV": 3.73}, {"molecules": 7, "per_nm2": 4.4, "is": "one more than the full layer", "energy_of_adding": "In r²SCAN+rVV10 it's +0.04 eV between the first search's packings, and +0.17 between the lowest forms found. What lowered one of the two cells may lower the other too, so it probably lies between those.", "bonds_to_the_face": {"C–Ru": {"for_each_molecule": 2.4, "mean_Å": 2.34}, "O–Ru": {"for_each_molecule": 1.6, "mean_Å": 2.15}}, "heights_Å": [4.7, 4.8, 4.9, 5.0, 5.1, 6.2, 7.1], "spacing_Å": 3.9, "hidden_share": 0.98, "widest_opening_Å": 0.8, "charge_e": -0.59, "dipole_e_Å": 1.15, "work_function_eV": 3.77}]}, "full_layer": {"criterion": "By our own criterion the layer is full once further molecules would each gain over 1.3 eV less than the first, on average. That is, roughly and within bounds of our own, how much more weakly a molecule could bind and still be taken up and stay at 200 °C.", "molecules": 6, "per_nm2": 3.8, "count_by_each_method_among_the_listed_coverages": {"r²SCAN+rVV10": 6, "rev-vdW-DF2": 6, "optB88-vdW": 7}}, "values": [{"quantity": "the energy of adding the first molecule", "eV": {"r²SCAN+rVV10": -1.62, "rev-vdW-DF2": -1.35, "optB88-vdW": -1.27, "RPBE": 0.09}, "agreement": "The slab's 3 methods with dispersion agree on the sign, and span 0.35 eV, or 22% of r²SCAN+rVV10's value. RPBE, without dispersion, has the opposite sign to r²SCAN+rVV10."}, {"quantity": "the mean energy of adding a molecule, up to the full layer", "eV": {"r²SCAN+rVV10": -1.47, "rev-vdW-DF2": -1.21, "optB88-vdW": -1.19}, "agreement": "The slab's 3 methods with dispersion agree on the sign, and span 0.28 eV, or 19% of r²SCAN+rVV10's value."}], "notes": ["On a 3×3 mesh of k-points, r²SCAN+rVV10 moves the first molecule's energy by +0.04 eV (2%).", "On a 3×3 mesh of k-points, r²SCAN+rVV10 moves the full layer's mean energy by +0.01 eV (1%)."], "structure": {"about": "The full layer as r²SCAN+rVV10 relaxed it, in Å, without the hydrogens on carbon. The vacuum lies along +z.", "cell_in_the_plane": [[13.49, 0.0], [-6.74, 11.68]], "molecules": ["C -1.58 6.57 16.67; C -2.01 6.38 15.22; C -2.39 7.69 14.57; C -1.30 8.53 14.18; O -1.25 9.83 14.33", "C 1.63 -0.86 15.94; C 2.78 -0.75 14.94; C 2.83 0.57 14.21; C 3.96 1.45 14.37; O 3.88 2.79 14.15", "C -1.24 2.23 16.72; C -0.55 1.99 15.38; C -0.43 3.27 14.58; C 0.82 3.92 14.50; O 1.00 5.22 14.36", "C 2.58 7.17 16.16; C 3.77 6.76 15.30; C 4.07 7.85 14.28; C 5.24 8.66 14.38; O 5.24 9.99 14.09", "C 7.69 -0.52 16.40; C 8.44 -0.63 15.08; C 8.39 0.65 14.29; C 9.52 1.53 14.36; O 9.46 2.87 14.12", "C 7.03 4.44 16.87; C 6.81 4.13 15.39; C 6.78 5.40 14.58; C 7.97 6.11 14.23; O 8.07 7.42 14.36"], "atoms_of_the_face_that_they_are_bonded_to": "Ru 9.40 0.73 12.34; Ru 4.00 0.73 12.32; Ru 1.35 0.77 12.30; Ru 10.73 3.11 12.32; Ru 8.14 3.11 12.29; Ru 5.33 3.10 12.33; Ru 2.76 3.11 12.30; Ru -0.03 3.09 12.39; Ru 9.43 5.45 12.28; Ru 6.72 5.41 12.39; Ru 1.32 5.44 12.33; Ru 8.10 7.77 12.34; Ru 5.31 7.76 12.37; Ru 2.70 7.80 12.31; Ru 0.01 7.77 12.31; Ru -2.67 7.76 12.37; Ru 6.67 10.14 12.32; Ru 4.10 10.16 12.28; Ru -1.32 10.12 12.30; Ru -4.07 10.11 12.28"}, "run_times": ["search for a layer's packing with the learned potential PET-MAD and D3(BJ), 12 runs (112 to 244 atoms): 284 to 1,413 s each on 32 vCPUs (AMD EPYC, Intel Xeon).", "r²SCAN+rVV10 relaxation, with the learned potential PET-MAD choosing the steps, 3 runs (100 to 160 atoms): 81 to 341 s each on 16 vCPUs (AMD EPYC, Intel Xeon).", "r²SCAN+rVV10 single point, with a search for lower electronic states, 15 runs (100 to 244 atoms): 1,472 to 3,155 s each on 16 vCPUs (AMD EPYC).", "anneals by molecular dynamics, and relaxations with a learned potential, and not DFT, 12 runs (112 to 244 atoms): 40 to 167 s each on one shared H100.", "r²SCAN+rVV10 start of a relaxation, with the learned potential PET-MAD choosing the steps, 60 runs (112 to 244 atoms): 188 to 752 s each on 16 vCPUs (AMD EPYC, Intel Xeon).", "r²SCAN+rVV10 relaxation of a molecule in the DFT code, with the learned potential PET-MAD choosing the steps, 2 runs (2 to 13 atoms): 11 to 26 s each on 8 vCPUs (AMD EPYC).", "r²SCAN+rVV10 single point of a molecule in the DFT code, with a search for lower electronic states, 2 runs (2 to 13 atoms): 20 to 25 s each on 8 vCPUs (AMD EPYC).", "search for a layer's weakest molecule with the learned potential PET-MAD and D3(BJ) (172 atoms): 73 s on 16 vCPUs (AMD EPYC).", "rev-vdW-DF2 single point, with a search for lower electronic states, 8 runs (100 to 184 atoms): 713 to 1,302 s each on 16 vCPUs (AMD EPYC, Intel Xeon).", "optB88-vdW single point, with a search for lower electronic states, 8 runs (100 to 184 atoms): 640 to 1,251 s each on 16 vCPUs (AMD EPYC, Intel Xeon).", "RPBE single point, with a search for lower electronic states, 8 runs (100 to 184 atoms): 741 to 1,811 s each on 16 vCPUs (AMD EPYC, Intel Xeon).", "rev-vdW-DF2 single point of a molecule in the DFT code, with a search for lower electronic states, 2 runs (2 to 13 atoms): 18 to 36 s each on 8 vCPUs (AMD EPYC).", "optB88-vdW single point of a molecule in the DFT code, with a search for lower electronic states, 2 runs (2 to 13 atoms): 16 to 39 s each on 8 vCPUs (AMD EPYC).", "RPBE single point of a molecule in the DFT code, with a search for lower electronic states, 2 runs (2 to 13 atoms): 9 to 20 s each on 8 vCPUs (AMD EPYC).", "r²SCAN+rVV10 single point, with a search for lower electronic states, 3 runs (100 to 172 atoms): 842 to 1,215 s each on 32 vCPUs (AMD EPYC, Intel Xeon)."]}